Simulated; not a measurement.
{"formula": "NiAu2GeO4", "space_group": "P2/m", "property": "orbital make-up of the electronic states", "method": {"name": "r²SCAN+U (U = 2.4 eV on Ni), with Löwdin's projections of the states", "program": "our DFT code", "known_error": "In our tests on eleven compounds of Cr to Ni, VASP's U, which acts on other orbitals than our DFT code's, gave the d states 1 to 9 points more of the valence edge, in one made the lowest empty state another band's, and moved the d states' centre up by up to 0.4 eV and the anion's p down by up to 0.6 in the five where those were compared, while another choice of orbitals often changes a share by 10 to 60% of itself."}, "notes": ["Our DFT code projects the states on free atoms' orbitals, made orthogonal by Löwdin's method, and our own script averages over energy, so counts and shares are approximate.", "A shell's centre is the mean energy of the middle 80% of its filled states, over all its element's atoms, and its marks are the means around their 10% and 90% points. Its count includes its share of the bonds, so a formally empty shell has one too.", "What a shell has below the lowest energy that is counted, as in the 2s bands of N, O and F, is left out, so its count can be short.", "Energies are from the valence-band top, and states are counted down to −12 eV, or −17 for Ge 4s. A shell may have gaps between its marks, so its centre is a mean and needn't be a level. Weight in a distant band can pull a mark far out, and the centre too.", "The U lowers the filled states of the shell that it acts on and raises the empty ones, so these figures depend on its size.", "The shares of the highest filled and the lowest empty state are means over any states that are degenerate with them. Those within 0.3 eV can differ, since a flatter band nearby can outweigh that state.", "These states are calculated without spin–orbit coupling, which would split Au 5d, and could mix or swap the make-up of the band edges.", "The remaining notes are on the crystal's structure and ground state.", "The ground state's two gaps alone don't show whether spin–orbit coupling has inverted the bands.", "In our tests on oxides of divalent Mn or Ni, the gap in r²SCAN with a U was mostly too narrow, by up to 1.8 eV.", "r²SCAN+U can choose the wrong magnetic order, or give one to a crystal that really has none."], "caution": "Some of these results are doubtful; see the notes after them.", "structure": {"cell": {"a": 5.226, "b": 2.977, "c": 6.428, "beta": 107.55}, "sites": [["Ni", "1a", 0, 0, 0], ["Au", "1f", 0, 0.5, 0.5], ["Au", "1g", 0.5, 0, 0.5], ["Ge", "1e", 0.5, 0.5, 0], ["O", "2m", 0.4096, 0, 0.161], ["O", "2n", 0.1369, 0.5, 0.8411]], "relaxed_in": "r²SCAN+U (U = 2.4 eV on Ni)", "starting_structure": "a calculated one, made by putting other elements into a structure from the Materials Project or the Crystallography Open Database and relaxing it with the learned potential PET-OMat"}, "values": {"filled_shells": {"Ni 3d": {"electrons_per_atom": 8.2, "centre_eV": -4.03, "lower_mark_eV": -6.9, "upper_mark_eV": -2.5}, "Au 5d": {"electrons_per_atom": 9.5, "centre_eV": -3.6, "lower_mark_eV": -5.9, "upper_mark_eV": -1.6}, "Ge 4s": {"electrons_per_atom": 0.6, "centre_eV": -9.87, "lower_mark_eV": -10.7, "upper_mark_eV": -5.5}, "Ge 4p": {"electrons_per_atom": 0.9, "centre_eV": -7.16, "lower_mark_eV": -8.5, "upper_mark_eV": -3.9}, "O 2p": {"electrons_per_atom": 5.0, "centre_eV": -5.42, "lower_mark_eV": -8.5, "upper_mark_eV": -2.4}}, "shares_within_0.3_eV_of_the_valence_band_top_percent": {"Au 5d": 62, "O 2p": 23, "Ni 3d": 2, "the rest": 12}, "shares_within_0.3_eV_of_the_conduction_band_bottom_percent": {"Au 5d": 26, "O 2p": 13, "Ge 4s": 12, "Ni 3d": 1, "Ge 4p": 1, "the rest": 47}, "shares_of_the_highest_filled_state_percent": {"Au 5d": 61, "O 2p": 25, "Ni 3d": 4, "the rest": 10}, "shares_of_the_lowest_empty_state_percent": {"Au 5d": 30, "Ge 4s": 12, "O 2p": 10, "Ni 3d": 2, "the rest": 47}}, "ground_state": {"method": "r²SCAN+U", "program": "our DFT code", "energy_above_hull_meV_per_atom": 22, "magnetic_order": "antiferromagnetic"}, "notes_on_the_results": {"notes": ["The rest of the states lies in shells that aren't named, such as most elements' outer s, or in no orbital, as between the atoms. At the conduction-band bottom it is so large that the named shells are a poor description. Most metals' empty p shells aren't projected on, so their neighbours' counts and shares take in part of that weight.", "The remaining notes are on the crystal's structure and ground state.", "The electrons with a U may settle in several states, and this is the lowest that a search found in this cell."]}, "run_times": {"this_property": ["Our DFT code, r²SCAN+U single point with density of states (16 atoms, 200 k-points, 912-point k-mesh for the density of states, spin-polarised): 55 s on 16 vCPUs (AMD EPYC)."]}}